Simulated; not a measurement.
{"formula": "Ti2Ni2Pt", "space_group": "P4/mbm", "property": "orbital make-up of the electronic states", "method": {"name": "r²SCAN, with Löwdin's projections of the states", "program": "our DFT code", "known_error": "In our tests on 61 crystals, our DFT code and VASP agreed within 0.05 eV on a centre and 1 point on a share nine times in ten, but another choice of orbitals often changes a share by 10 to 60% of itself, and typically moves a centre by 0.1 eV, or by 0.3 for an early metal's d and 0.7 for a metal's p."}, "notes": ["Our DFT code projects the states on free atoms' orbitals, made orthogonal by Löwdin's method, and our own script averages over energy, so counts and shares are approximate.", "A shell's centre is the mean energy of the middle 80% of its filled states, over all its element's atoms, and its marks are the means around their 10% and 90% points. Its count includes its share of the bonds, so a formally empty shell has one too.", "Energies are from the Fermi level, and states are counted down to −12 eV, or −17 for Ti 3d. A shell may have gaps between its marks, so its centre is a mean and needn't be a level. Weight in a distant band can pull a mark far out, and the centre too.", "Densities of states are of both spins, and are converged to about 5%, except beside narrow peaks and in dips. Those at the Fermi level are averaged over about 0.1 eV, so beside a steep edge they take in its tail.", "The rest of the states lies in shells that aren't named, such as most elements' outer s, or in no orbital, as between the atoms. Most metals' empty p shells aren't projected on, so their neighbours' counts and shares take in part of that weight.", "These states are calculated without spin–orbit coupling, which would split Pt 5d."], "values": {"filled_shells": {"Ti 3d": {"electrons_per_atom": 2.9, "centre_eV": -2.32, "lower_mark_eV": -4.9, "upper_mark_eV": -0.3}, "Ni 3d": {"electrons_per_atom": 8.8, "centre_eV": -2.47, "lower_mark_eV": -4.0, "upper_mark_eV": -1.2}, "Pt 5d": {"electrons_per_atom": 8.9, "centre_eV": -3.77, "lower_mark_eV": -5.2, "upper_mark_eV": -1.7}}, "states_at_the_fermi_level_per_eV_per_atom": 0.56, "mean_states_per_eV_per_atom_in_ranges_from_the_fermi_level": {"−1.5 to 0 eV": 0.77, "−0.3 to 0 eV": 0.71, "0 to 0.3 eV": 0.35, "0 to 1.5 eV": 0.82}, "shares_at_the_fermi_level_percent": {"Ti 3d": 53, "Ni 3d": 21, "Pt 5d": 5, "the rest": 21}, "states_at_the_fermi_level_per_eV_per_atom_of_its_element": {"Ti 3d": 0.75, "Ni 3d": 0.3, "Pt 5d": 0.13}}, "structure": {"cell": {"a": 6.779, "c": 2.911}, "sites": [["Ti", "4g", 0.1749, 0.6749, 0], ["Ni", "4h", 0.3746, 0.8746, 0.5], ["Pt", "2b", 0, 0, 0.5]], "relaxed_in": "r²SCAN", "starting_structure": "a calculated one from the Alexandria database"}, "ground_state": {"method": "r²SCAN", "program": "our DFT code", "energy_above_hull_meV_per_atom": 18, "magnetic_order": "none"}, "notes_on_the_results": {"notes": ["Within 1.5 eV of the Fermi level the density of states, per eV and atom and averaged over about 0.1 eV, is highest (1.82) at +1.00 eV. It stays above half of that from +0.63 to +1.18 eV. Within 1.5 eV of the Fermi level it is lowest (0.28) at +0.30 eV."]}, "run_times": {"this_property": ["Our DFT code, r²SCAN single point with density of states (10 atoms, 432 k-points, 2,200-point k-mesh for the density of states): 20 s on 16 vCPUs (AMD EPYC)."]}}